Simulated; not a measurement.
{"formula": "BaAl2Te2Se2", "space_group": "Cccm", "property": "Seebeck coefficient against doping and temperature", "of": {"carriers": "holes"}, "method": {"name": "Boltzmann equation at a constant relaxation time, on HSE06's bands with spin–orbit coupling, as our own script fitted them to its levels and r²SCAN's", "program": "The DFT code and BoltzTraP2 26.3.1", "known_error": "In our only tests with gaps over 1 eV in r²SCAN, on three oxides and TiCoSb, whose gaps reach 2.2 eV, it fell short of all 14 measured coefficients, typically by a third. Our checks add no k-points between the lines that a note describes, so a value can occasionally be off by several times what they show, above all where many bands cross near an edge, as in a supercell."}, "notes": ["Each mass is that of one parabolic band with as many holes and the same conductivity or Seebeck coefficient.", "While one sign of carrier conducts, the coefficient depends on how the relaxation time changes with energy, and not on its length. The second set of values has scattering in proportion to the density of states, which in doped crystals missed measurements by more, nearly always falling short, and sometimes had the wrong sign.", "The highest power factor is sought among the dopings of 10¹⁷ to 10²¹ per cm³ that give the coefficient the carriers' own sign, and leave the Fermi level within 0.5 eV of the gap.", "Doping only moves the Fermi level in the static crystal's bands, which is crude at 10²¹ per cm³. Phonon drag and polarons are left out, and whether the crystal can be so doped or so heated isn't calculated.", "The remaining notes are on the crystal's structure and ground state.", "The gap in r²SCAN+rVV10 is typically 20 to 30% too narrow, by our tests."], "caution": "Some of these results are doubtful; see the notes after them.", "values": {"net_doping_per_cm3": [1e+18, 1e+19, 1e+20, 1e+21], "seebeck_coefficient_microvolt_per_K": {"300 K": [512, 316, 138, 30], "600 K": [602, 405, 214, 68], "900 K": [656, 458, 264, 99]}, "seebeck_coefficient_with_scattering_by_density_of_states_microvolt_per_K": {"300 K": [464, 269, 96, 2], "600 K": [551, 354, 165, 14], "900 K": [600, 402, 208, 35]}, "seebeck_coefficient_by_axis_microvolt_per_K": {"a": {"300 K": [511, 315, 139, 42], "600 K": [609, 411, 222, 89], "900 K": [671, 473, 280, 121]}, "b": {"300 K": [512, 316, 138, 24], "600 K": [599, 402, 210, 54], "900 K": [647, 449, 254, 81]}, "c": {"300 K": [522, 325, 135, 46], "600 K": [601, 403, 211, 114], "900 K": [680, 482, 292, 170]}}, "conductivity_over_relaxation_time_1e18_per_ohm_m_s": {"300 K": [0.04, 0.4, 3.7, 25], "600 K": [0.034, 0.34, 3.2, 23], "900 K": [0.029, 0.29, 2.8, 21]}, "conductivity_over_relaxation_time_by_axis_1e18_per_ohm_m_s": {"a": {"300 K": [0.035, 0.35, 3.2, 25], "600 K": [0.031, 0.31, 2.9, 25], "900 K": [0.028, 0.28, 2.7, 23]}, "b": {"300 K": [0.081, 0.8, 7.4, 48], "600 K": [0.068, 0.68, 6.5, 43], "900 K": [0.057, 0.57, 5.4, 37]}, "c": {"300 K": [0.0036, 0.036, 0.35, 2.0], "600 K": [0.0031, 0.031, 0.29, 2.2], "900 K": [0.0027, 0.027, 0.26, 2.4]}}, "fermi_level_below_the_valence_band_top_eV": {"300 K": [-0.09, -0.03, 0.05, 0.26], "600 K": [-0.24, -0.12, 0.01, 0.24], "900 K": [-0.41, -0.23, -0.05, 0.21]}, "conductivity_mass_in_electron_masses": {"300 K": [0.71, 0.71, 0.77, 1.1], "600 K": [0.83, 0.83, 0.87, 1.2], "900 K": [0.97, 0.97, 1.0, 1.4]}, "seebeck_mass_in_electron_masses": {"300 K": [1.2, 1.2, 1.2, 1.0], "600 K": [1.2, 1.2, 1.2, 1.2], "900 K": [1.2, 1.2, 1.2, 1.2]}, "highest_power_factor_over_relaxation_time_1e10_W_per_m_K2_s": {"300 K": 7.0, "600 K": 16, "900 K": 25}, "doping_at_that_power_factor_per_cm3": {"300 K": 9e+19, "600 K": 2e+20, "900 K": 4e+20}, "seebeck_coefficient_at_that_power_factor_microvolt_per_K": {"300 K": 143, "600 K": 156, "900 K": 163}, "gap_of_these_bands_eV": 2.78}, "structure": {"cell": {"a": 6.497, "b": 11.754, "c": 11.789}, "sites": [["Ba", "4a", 0, 0, 0.25], ["Al", "8l", 0.0164, 0.2536, 0], ["Te", "8l", 0.2481, 0.9182, 0], ["Se", "8k", 0.25, 0.25, 0.1581]], "relaxed_in": "r²SCAN+rVV10", "starting_structure": "a calculated one, made by putting other elements into a structure from the Materials Project or the Crystallography Open Database and relaxing it with the learned potential PET-OMat"}, "ground_state": {"method": "r²SCAN+rVV10", "program": "dft", "energy_above_hull_meV_per_atom": 25, "magnetic_order": "none"}, "notes_on_the_results": {"notes": ["The bands are r²SCAN's, corrected by a fit to HSE06's own levels at 36 k-points. Near the edges the fit misses a point that is left out of it by about 3 meV, on average.", "The bands have a gap of 2.78 eV, against a gap of 2.41 eV in r²SCAN with spin–orbit coupling.", "Within 0.3 eV of their top, the valence bands have maxima at Γ (one valley) and at the zone-boundary point k = (0, 0, 0.5) (one valley, 0.03 eV lower). Here k is in the reciprocal axes of the conventional cell. Valleys with a barrier of under 15 meV between them count as one. Where two bands cross, the interpolation can make the crossing look like a valley.", "The sums count the calculated bands' states within 1.2 eV of the band edges, with BoltzTraP2's limit on the Fermi function's argument (fd._FD_XMAX) set to 60. For the second set, our script finds the mean squared velocity at each energy in bins of 0.005 meV, on up to eight randomly shifted k-meshes.", "BoltzTraP2 interpolated the bands from 341 k-points that symmetry leaves distinct, and misses further points near the edges by about 1 meV. The crystal's lattice planes lie up to 11.8 Å apart, so each k-point near a band edge was put on a line of 12 across the zone, at right angles to those planes. As a check, the sums were repeated with lines of half as many, and with a Fourier series that is smoother from one line to the next, each time with other random shifts. That changes the given tables of Seebeck coefficients and conductivities by 2% or less, with a coefficient's size taken as at least 86 μV/K and at most 500.", "The values without an axis are for grains of all orientations side by side. It can conduct under 5% as well along c as it does at best, so the coefficient there is of little use."]}, "run_times": {"this_property": ["r²SCAN single point, 2 runs (14 atoms): 10 s (24 k-points) and 18 s (108 k-points) on 4 vCPUs (AMD EPYC).", "r²SCAN single point with band energies (14 atoms, 24 k-points, bands at 51 k-points): 14 s on 16 vCPUs (AMD EPYC).", "r²SCAN single point with band energies, 2 runs (14 atoms, 24 k-points): 13 s (bands at 8 k-points) and 17 s (bands at 17 k-points) on 4 vCPUs (AMD EPYC).", "r²SCAN+SOC single point with band energies, 6 runs (14 atoms, 24 k-points): from 13 s (bands at 6 k-points) to 54 s (bands at 83 k-points) on 16 vCPUs (Intel Xeon), summing to 3.5 min.", "Gaussian-process model of a hybrid's correction to the bands, 3 runs: 1 to 2 s each on 4 vCPUs (Intel Xeon), summing to 5 s.", "HSE06+SOC single point with band energies, 3 runs (14 atoms, 12 k-points, light settings): from 82 s (bands at 12 k-points) to 98 s (bands at 9 k-points) on 32 vCPUs, summing to 4.5 min.", "r²SCAN+SOC single point with band energies, 2 runs (14 atoms, 24 k-points, bands at 82 k-points): 1.8 to 3.5 min each on 16 vCPUs (Intel Xeon).", "BoltzTraP2, band interpolation and Boltzmann transport, 3 runs (14 atoms, 11 bands): from 11 s to 17 s (both of those: 341 irreducible k-points) on 4 vCPUs (AMD EPYC), summing to 44 s.", "BoltzTraP2, band interpolation and search for valleys (14 atoms, 11 bands, 183 irreducible k-points): 3 s on 4 vCPUs (AMD EPYC).", "Together these used 5.0 vCPU-hours."]}}